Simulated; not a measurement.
{"formula": "SrYIn2", "space_group": "P4/mmm", "property": "Bader charges", "method": {"name": "r²SCAN, with Bader's analysis of the density", "program": "our DFT code", "known_error": "In our tests on over 100 crystals, our DFT code's and VASP's mean charges of an element differed by 0.01 e in the median, and by about 0.3 e at most, in perchlorates, where our DFT code's match a calculation with all the electrons."}, "notes": ["A Bader charge is not an oxidation state: in a salt it's usually smaller, and in an alloy it also counts how the atoms share the space.", "Our own script averages the atoms' charges, and gives any maximum of the density on a bond between two like atoms of a non-metal or metalloid to those atoms.", "Electrons between the atoms, as in an electride, count as an atom's unless the density has a maximum there."], "caution": "The crystal's structure or ground state is in some doubt; see the notes after the results.", "structure": {"cell": {"a": 5.561, "c": 3.806}, "sites": [["Y", "1a", 0, 0, 0], ["Sr", "1c", 0.5, 0.5, 0], ["In", "2e", 0, 0.5, 0.5]], "relaxed_in": "r²SCAN", "starting_structure": "a guess, made by putting other elements into a known structure and scaling its cell"}, "values": {"mean_charges_e": {"Sr": 1.24, "Y": 1.47, "In": -1.35}, "mean_basin_volumes_Å3": {"Y": 20.1, "Sr": 20.0, "In": 38.8}}, "ground_state": {"method": "r²SCAN", "program": "our DFT code", "energy_above_hull_meV_per_atom": 73, "magnetic_order": "none"}, "notes_on_the_results": {"notes": ["The remaining notes are on the crystal's structure and ground state.", "The crystal's relaxation moved far from the starting structure.", "Another structure of this formula, one from Alexandria in space group P4/mmm too but with its atoms arranged differently, lies 55 meV per atom below the crystal."]}, "run_times": {"this_property": ["Our DFT code, r²SCAN single point with Bader charges (4 atoms, 1,764 k-points): 13 s on 4 vCPUs (AMD EPYC)."]}}